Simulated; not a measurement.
{"formula": "Ru2RhAl3", "space_group": "Cmmm", "property": "Mössbauer parameters", "of": {"nucleus": "99Ru"}, "method": {"name": "r²SCAN", "program": "dft", "known_error": "In our tests its isomer shifts missed 11 measured ones by 0.06 mm/s on average, of a range of 1.9."}, "notes": ["The parameters are for atoms at rest. Velocities are for the γ ray of 89.4 keV. The coupling is eQVzz, for the excited level's tabulated quadrupole moment Q of +231 mb (Stone, IAEA, INDC(NDS)-0833, 2021).", "The isomer shift is against Ru metal, from the density at the nucleus by a straight line that is fitted to the measured shifts of 11 sites. Four of those are complex ions, which we calculated in salts of our own choice. We haven't compared this nucleus's calculated couplings with measured ones."], "caution": "Some of these results are doubtful; see the notes after them.", "structure": {"cell": {"a": 4.213, "b": 12.64, "c": 2.98}, "sites": [["Ru", "4i", 0, 0.335, 0], ["Rh", "2a", 0, 0, 0], ["Al", "2c", 0.5, 0, 0.5], ["Al", "4j", 0, 0.1689, 0.5]], "relaxed_in": "r²SCAN", "starting_structure": "a guess, made by putting other elements into another crystal's structure, and relaxing or resizing it with learned potentials"}, "values": {"sites": {"Ru": {"isomer_shift_mm_per_s": -0.42, "quadrupole_coupling_mm_per_s": -0.18, "Vzz_1e21_V_per_m2": -2.28, "asymmetry": 0.12, "Vzz_axis": "along c"}}}, "ground_state": {"method": "r²SCAN", "program": "dft", "energy_above_hull_meV_per_atom": 7, "magnetic_order": "none"}, "notes_on_the_results": {"notes": ["At Ru, a coarser mesh of k-points changes the quadrupole coupling by 0.01 mm/s.", "By Löwdin's projections, Ru's d orbitals hold 7.65 electrons, and dxy + dx²−y² − (dxz + dyz)/2 − dz² is 0.00, with z along the axis of Vzz. These counts move charge from anions to cations, so they compare only between sites with like neighbours, and to about 0.03 electron. A positive imbalance makes Vzz more positive, but uneven p orbitals, which aren't counted, often outweigh it."]}, "run_times": {"this_property": ["r²SCAN single point with electric field gradients (6 atoms, 5,100 k-points): 10 s on 16 vCPUs (AMD EPYC).", "r²SCAN single point with electric field gradients (6 atoms, 2,250 k-points): 24 s on 4 vCPUs (Intel Xeon).", "r²SCAN single point (6 atoms, 1,080 k-points): 16 s on 4 vCPUs (Intel Xeon).", "Together these used 5.3 vCPU-minutes."]}}